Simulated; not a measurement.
{"formula": "LaFe2GeN", "space_group": "Cmcm", "property": "altermagnetism and spin splitting", "method": {"name": "r²SCAN", "program": "dft", "known_error": "Its classing of a given order agreed with a second analysis for all 137 antiferromagnets in our tests, so it is as sure as the calculated order and structure."}, "notes": ["In the calculated order, spins are parallel out to 2.77 Å, and opposed in all of the Fe–Fe pairs at 2.93 Å and in 1/3 at 3.78 Å. The real crystal's pattern can be another.", "The remaining notes are on the crystal's structure and ground state.", "r²SCAN can give a metal moments that are too large, or that the real one lacks, and can choose the wrong order."], "caution": "The crystal's structure or ground state is in some doubt; see the notes after the results.", "values": {"is_altermagnet": false, "largest_spin_moment_within_a_sphere_μB": 2.57, "best_other_order_less_best_altermagnet_meV_per_magnetic_atom": -97}, "structure": {"cell": {"a": 3.774, "b": 11.144, "c": 7.387}, "sites": [["La", "4c", 0, 0.4567, 0.25], ["Fe", "8f", 0, 0.166, 0.0516], ["Ge", "4c", 0, 0.7306, 0.25], ["N", "4a", 0, 0, 0]], "relaxed_in": "r²SCAN", "starting_structure": "a calculated one from the Alexandria database"}, "ground_state": {"method": "r²SCAN", "program": "dft", "energy_above_hull_meV_per_atom": 0, "magnetic_order": "antiferromagnetic"}, "notes_on_the_results": {"notes": ["It isn't an altermagnet, since a translation takes one spin's atoms to the other's, which makes the two spins' bands the same at every k-point. Of the orders that were searched, the best altermagnet lies 97 meV per Fe higher. That compares the best order of each sort on the structure and k-points of the search's rougher runs, and so leaves out what each gains by relaxing.", "The remaining notes are on the crystal's structure and ground state.", "The ground state's bands, in r²SCAN, touch or overlap only slightly, and that functional can close a real gap."]}}